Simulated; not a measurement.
{"formula": "LaCr3Ti4O12", "space_group": "Im-3", "property": "magnetic moments under pressure", "method": {"name": "r²SCAN+U (U = 1 eV on Cr and 1.4 eV on Ti), from cells of slightly less and more volume with the shape and atoms relaxed, at 0 K", "program": "dft", "known_error": "In our tests of r²SCAN on three strongly magnetic metals, the net moment's fall with pressure was within 12% of the measured one in two of them, but three times too small in YFe₂, and in 29 crystals whose d ln m/d ln V was 1 or more, another meta-GGA found no magnetic order in half, and typically differed by a factor of two in the rest."}, "notes": ["The remaining notes are on the crystal's structure and ground state.", "r²SCAN+U can choose the wrong magnetic order, or give one to a crystal that really has none."], "caution": "Some of these results are doubtful; see the notes after them.", "structure": {"cell": {"a": 7.544}, "sites": [["La", "2a", 0, 0, 0], ["Cr", "6b", 0, 0.5, 0.5], ["Ti", "8c", 0.25, 0.25, 0.25], ["O", "24g", 0, 0.1822, 0.2989]], "relaxed_in": "r²SCAN+U (U = 1 eV on Cr and 1.4 eV on Ti)", "starting_structure": "a calculated one from the Open Quantum Materials Database"}, "values": {"log_moment_slope_with_log_volume": 0.11, "hydrostatic_bulk_modulus_GPa": 220}, "ground_state": {"method": "r²SCAN+U", "program": "dft", "energy_above_hull_meV_per_atom": 29, "magnetic_order": "ferromagnetic", "kind_of_order_is_decided_in_this_method": false}, "notes_on_the_results": {"notes": ["With 2% less and more volume (steps of 0.02 in ln V), and the shape and atoms relaxed, in the same magnetic order, the pressure changes by +4.59 and −4.21 GPa, which is a bulk modulus of 220 GPa.", "The integral of the spin density's size, which is 0.67 μB per atom, changes by −0.20% when squeezed and by +0.22% when stretched, so d ln m/d ln V is 0.11. The net moment doesn't change.", "Its elastic constants didn't settle whether the structure is mechanically stable, and these results are for it with its symmetry kept.", "The remaining notes are on the crystal's structure and ground state.", "The lowest calculated mixture of competing phases rests on the fitted energy of Cr, with which that metal's compounds are usually off by 0.1 eV for each of its atoms, and seldom by over 0.3. Alloys and other metal-rich compounds of Cr are left out in r²SCAN+U, and one of them might lower the mixture.", "The magnetic order is undecided, since the lowest states are too close to rank with confidence.", "The crystal comes out as a metal with its U, which suits insulators: a U favours moments, and an order of charges or orbitals that would open a gap can be missed."]}, "run_times": {"this_property": ["r²SCAN+U relaxation in a fixed cell, 3 runs (20 atoms, 8×8×8 k-mesh, spin-polarised): from 17 s (1 step) to 24 s (3 steps) on 16 vCPUs (AMD EPYC), summing to 63 s."]}}